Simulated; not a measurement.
{"step": "AlH(CH3)* → AlH* + CH3*", "face": "η₂-CuAl(001)", "about": "Part of a network of reactions for the thermal atomic layer deposition of CuAl on itself. The slab was cut from the crystal at rev-vdW-DF2's lattice (a = 12.064, b = 4.085, c = 6.914 Å), and is 11.3 Å thick, with its lowest 70% of atoms held and Al and Cu outermost. That cell is monoclinic, with β = 124.9°. In rev-vdW-DF2 it had the lowest surface energy of 43 endings of 6 low-index faces that aren't polar, each in its smallest cell, at chemical potentials midway between those of the film's equilibria with its two neighbouring solids. In rev-vdW-DF2's tests of this slab with Cl, CO and an adatom, a finer k-mesh than the energies' moved an energy of adsorption by up to 0.02 eV (1.6%), a wider cell (where the site was the same) by 0.01 eV (1.1%), and more held layers by 0.05 eV (3.6%), where the percentages are of those energies' mean size. The film is taken to be this form of the crystal, though it may grow in another, or be amorphous.", "method": "Plane-wave PAW DFT in our DFT code. rev-vdW-DF2 made the structures and vibrations, from starts that learned potentials proposed, and r²SCAN+rVV10, optB88-vdW and RPBE are single points on those structures. optB88-vdW is close kin to rev-vdW-DF2, so their agreement shows little, and RPBE has no dispersion, so it binds large fragments too weakly. A star marks what is adsorbed. Each fragment is alone in its cell on a clean face, where a film that grows is crowded and rough. Energies are electronic, with no zero-point energy unless they say so. The slab is Al60Cu55, with its lowest 80 atoms held, in a cell of 1.23 nm² by 27.5 Å, with a dipole correction. Its k-mesh is 2×2 shifted for structures and 3×3 shifted for energies, which are extrapolated from a Gaussian smearing of 0.2 eV. Each energy had a search for lower electronic states. rev-vdW-DF2's also tested for a magnet, and the other methods have spin only where it found one. Wavenumbers are with the slab held still, so by the reduced mass the stretch of a bond to one of its atoms is too low, by up to about half where that atom is much the lighter. Reactants and products are each at their lowest found, and apart, from runs that aren't among those timed here. Atoms count as bonded within 1.22 times the sum of their covalent radii plus 0.1 Å, and hollows of different stacking aren't told apart.", "search": "The learned potential PET-MAD began 18 scans and 40 guesses with the bonds half made, and refined the lowest, which it also tried at 24 other places. Another learned potential climbed from 32 copies of the lowest tops. DFT tried 3 of the lowest paths, and a lower one may exist. Moves between sites and conformers are taken to be faster than the step. One calculator jumped between all these structures, which is the likely cause of any warning on its trajectory's energy.", "known_errors": ["Against 15 barriers of small molecules on Ru, Rh, Ir and NiAl, derived from measurements (three are those of functionals that match molecular beams, one of them RPBE), the mean absolute error was 0.41 eV (46% of the mean size) in rev-vdW-DF2, 0.50 (55%) in r²SCAN+rVV10, 0.35 (39%) in optB88-vdW and 0.16 (18%) in RPBE. On average rev-vdW-DF2 put the 7 from the gas 0.56 eV (77%) too low, the 5 splittings on the surface 0.29 eV (31%) too low and the 3 recombinations 0.28 eV (22%) too high. In rev-vdW-DF2, 29 differences between them of over 0.2 eV (0.87 on average) were 58% off, and 86% had the right sign. So rev-vdW-DF2 missed our pass mark (0.2 eV and 25%, with differences under 50% off and 85% right in sign). RPBE met it. Trends between faces are barely tested. No measured case had a halogen, a precursor or a large ligand, or was on Mo or a silicide.", "In all 26 whole reactions that were checked against tabulated enthalpies (of metal halides, carbonyls and RuO₄), all four methods put the way from the gaseous precursor to the film too far uphill, by a mean 1.6 to 1.9 eV a molecule (47% to 57% of the mean size). Their spread doesn't show this error, and how it's shared among the steps is unknown.", "A random 162 steps were searched again on PET-MAD alone, about three times as hard and from another seed. In rev-vdW-DF2 its top was over 0.1 eV lower (about 14% of a typical barrier) in 24, and that much higher in 11. Only 10 of the lower ones were converged saddles that lead to the products, and those were at most 0.5 eV lower.", "As a test of the program alone, VASP made r²SCAN+rVV10 single points on the same structures for 1099 steps of smaller fragments without spin. Its barriers differed from our DFT code's by a mean 0.004 eV (0.6% of their mean size), and by at most 0.03."], "outcome": "The top is a saddle that was converged on DFT's forces, with a negative curvature along its mode. DFT relaxations from its two sides gave the structures before and after it. Those could stop at 0.05 eV/Å, so either may be a shelf and no true minimum.", "top_above_the_reactants_eV": {"rev-vdW-DF2": 0.76, "r²SCAN+rVV10": 0.9, "optB88-vdW": 0.74, "RPBE": 1.0, "range": "0.26 eV, 31% of their mean size (0.16 eV without RPBE)"}, "reaction_energy_eV": {"rev-vdW-DF2": 0.01, "r²SCAN+rVV10": 0.11, "optB88-vdW": -0.01, "RPBE": 0.15, "range": "0.16 eV, of values near zero (0.12 eV without RPBE)", "signs": "too near zero to tell"}, "rates": {"about": "By transition-state theory, at kT/h over the highest in free energy of the top and the two sides, with no tunnelling, diffusion or count of equivalent paths. Where two fragments meet, a constant is per site, and is to be multiplied by both coverages. The adsorbate's atoms vibrate harmonically on a rigid slab, with imaginary modes and those under 50 cm⁻¹ raised to that, which understates the entropy of what is loosely bound.", "°C": [200, 300, 400], "forward": {"rev-vdW-DF2_zero_point_change_to_the_top_eV": -0.03, "rev-vdW-DF2_prefactor_over_the_top_at_300_°C_per_s": "1.3e+12", "log10_rate_constant_per_s": {"rev-vdW-DF2": [4.4, 5.7, 6.7], "r²SCAN+rVV10": [2.9, 4.5, 5.6], "optB88-vdW": [4.6, 5.9, 6.8], "RPBE": [1.7, 3.6, 4.8], "range": [2.9, 2.3, 2.0], "range_without_RPBE": [1.7, 1.4, 1.2]}}, "backward": {"rev-vdW-DF2_zero_point_change_to_the_top_eV": -0.02, "rev-vdW-DF2_prefactor_over_the_top_at_300_°C_per_s": "3.5e+12", "log10_rate_constant_per_s": {"rev-vdW-DF2": [4.8, 6.2, 7.1], "r²SCAN+rVV10": [4.3, 5.8, 6.8], "optB88-vdW": [4.7, 6.1, 7.1], "RPBE": [3.6, 5.2, 6.3], "range": [1.2, 1.0, 0.8], "range_without_RPBE": [0.5, 0.4, 0.3]}}}, "in_rev-vdW-DF2": {"apart": {"AlH(CH3)*": "Al to 3 Al and 1 Cu; H to 1 Al", "AlH*": "Al to 3 Al and 2 Cu; H to 1 Al", "CH3*": "C to 1 Al"}, "along_the_path": {"before": {"eV_against_the_top_on_the_structures_mesh": -0.69, "parting_Al1–C2_Å": 1.98, "bonded": "Al to 3 Al and 2 Cu; H to 1 Al"}, "top": {"eV_against_the_top_on_the_structures_mesh": 0.0, "parting_Al1–C2_Å": 3.16, "bonded": "Al to 2 Al and 1 Cu; C to 1 Al; H to 1 Al"}, "after": {"eV_against_the_top_on_the_structures_mesh": -0.1, "parting_Al1–C2_Å": 4.11, "bonded": "Al to 2 Al and 1 Cu; C to 1 Al; H to 1 Al"}}, "at_the_top": {"bonds_to_the_slab_Å": {"Al1–Cu(s)": [2.41], "Al1–Al(s)": [2.79, 3.11], "C2–Al(s)": [2.0], "H6–Al(s)": [1.73]}, "own_bonds_Å": {"C2–H3": 1.1, "C2–H4": 1.1, "C2–H5": 1.1, "Al1–H6": 1.81}, "bader_charge_e": -0.73, "bader_charges_e": {"Al1": 0.84, "C2": -0.71, "H3": -0.02, "H4": 0.0, "H5": -0.01, "H6": -0.83}, "work_function_eV": {"clean": 4.09, "with_it": 4.19}, "d_band_centre_of_the_bonded_atoms_when_clean_eV": -3.45, "largest_move_of_a_slab_atom_Å": 0.37, "wavenumbers_cm-1": "39i 89 104 152 157 207 456 563 567 621 1078 1145 1255 1383 1394 2907 2972 2994", "structure_Å": "Al1 0.00 0.00 2.03; C2 -1.82 -2.57 2.33; H3 -2.29 -1.63 2.68; H4 -2.42 -3.39 2.75; H5 -0.81 -2.65 2.77; H6 0.99 -1.48 1.71; Al(s) -2.06 0.88 -0.12; Al(s) 1.45 -1.31 0.05; Cu(s) 0.42 1.09 -0.08; Al(s) -1.89 -2.84 0.35"}}, "run_times": ["a search for a fragment's poses with the learned potential PET-MAD (121 atoms): 266 s on 16 vCPUs (Intel Xeon).", "a search for a step's saddles with the learned potential PET-MAD (121 atoms): 1,498 s on 16 vCPUs (AMD EPYC).", "rev-vdW-DF2 search for a saddle and its ends in our DFT code, with the learned potential PET-MAD choosing the steps, 2 runs (121 atoms): 984 to 4,428 s each on 16 vCPUs (AMD EPYC, Intel Xeon).", "rev-vdW-DF2 relaxation of a slab in our DFT code (115 atoms): 109 s on 16 vCPUs (Intel Xeon).", "rev-vdW-DF2 single point on a slab in our DFT code, with a search for lower electronic states, 3 runs (115 to 121 atoms): 61 to 1,096 s each on 16 vCPUs (Intel Xeon).", "r²SCAN+rVV10 single point on a slab in our DFT code, with a search for lower electronic states, 2 runs (115 to 121 atoms): 171 to 390 s each on 16 vCPUs (AMD EPYC, Intel Xeon).", "optB88-vdW single point on a slab in our DFT code, with a search for lower electronic states, 2 runs (115 to 121 atoms): 59 to 266 s each on 16 vCPUs (AMD EPYC, Intel Xeon).", "RPBE single point on a slab in our DFT code, with a search for lower electronic states, 2 runs (115 to 121 atoms): 43 to 78 s each on 16 vCPUs (AMD EPYC, Intel Xeon).", "searches for saddles and their ends with a learned potential, and not DFT (121 atoms): 41 s on one shared H100.", "rev-vdW-DF2 force constants of an adsorbate by finite differences in our DFT code (121 atoms): 766 s on 16 vCPUs (AMD EPYC)."]}